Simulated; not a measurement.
{"formula": "EuHfS3", "space_group": "Pnma", "property": "Bader charges", "method": {"name": "r²SCAN, with Bader's analysis of the density", "program": "our DFT code", "known_error": "In our tests on over 100 crystals, our DFT code's and VASP's mean charges of an element differed by 0.01 e in the median, and by about 0.3 e at most, in perchlorates, where our DFT code's match a calculation with all the electrons."}, "notes": ["A Bader charge is not an oxidation state: in a salt it's usually smaller, and in an alloy it also counts how the atoms share the space.", "Our own script averages the atoms' charges, and gives any maximum of the density on a bond between two like atoms of a non-metal or metalloid to those atoms.", "The values leave out spin–orbit coupling.", "The remaining notes are on the crystal's structure and ground state.", "r²SCAN can make the volume of a compound of divalent Eu 5% too small.", "r²SCAN puts europium's filled 4f states too high, so the real gap may be much wider than r²SCAN's.", "With spin–orbit coupling a gap in r²SCAN is usually too narrow, so it needn't be nearer the real one than the gap without.", "r²SCAN can choose the wrong magnetic order, or give one to a crystal that really has none."], "values": {"mean_charges_e": {"Eu": 1.58, "Hf": 2.22, "S": -1.27}, "mean_basin_volumes_Å3": {"Eu": 19.3, "Hf": 12.3, "S": 27.1}}, "structure": {"cell": {"a": 7.09, "b": 9.639, "c": 6.607}, "sites": [["Eu", "4c", 0.0901, 0.25, 0.469], ["Hf", "4a", 0, 0, 0], ["S", "4c", 0.4768, 0.25, 0.6089], ["S", "8d", 0.1933, 0.5543, 0.6859]], "relaxed_in": "r²SCAN", "starting_structure": "a calculated one from the Materials Project"}, "ground_state": {"method": "r²SCAN", "program": "our DFT code", "energy_above_hull_meV_per_atom": 0, "magnetic_order": "antiferromagnetic"}, "run_times": {"this_property": ["Our DFT code, r²SCAN single point with Bader charges (20 atoms, 96 k-points, spin-polarised): 1.8 min on 16 vCPUs (AMD EPYC)."]}}